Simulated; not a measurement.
{"formula": "CdIn4Sb4Se", "space_group": "R3m", "property": "Seebeck coefficient against doping and temperature", "of": {"carriers": "electrons"}, "method": {"name": "Boltzmann equation at a constant relaxation time, on HSE06's bands with spin–orbit coupling, as our own script fitted them to its levels and r²SCAN's", "program": "The DFT code and BoltzTraP2 26.3.1", "known_error": "In our tests on five undoped semimetals at 300 K, it had the wrong sign in two, and missed the measured coefficients by 8 to 79 μV/K, while it gave another, Fe₂VAl, a false gap of about 1 eV. In later tests with the DFT code on ScAs and WSi₂, whose bands overlap by over 1 eV, it had the right signs, and missed their small coefficients by up to 7 μV/K. In our tests on 16 doped crystals with gaps under 1 eV in r²SCAN, it missed 66 measured coefficients by 20 μV/K in the median, and nine in ten by under 70. Our checks add no k-points between the lines that a note describes, so a value can occasionally be off by several times what they show, above all where many bands cross near an edge, as in a supercell. The valence and conduction bands come so close near the Fermi level that the interpolation may not follow them, which our checks wouldn't show. That can put the mean conductivities about 10% off, the first set's mean coefficients about 10% or 10 μV/K, whichever is more, and the other values perhaps further."}, "notes": ["The undoped values hang on the gap, and the coefficient above all on the assumption that electrons and holes have the same relaxation time. At 300 K they hold only for a perfect crystal, since a real one's defects can outnumber so few carriers.", "Each mass is that of one parabolic band with as many electrons and the same conductivity or Seebeck coefficient. Those are of the electrons alone, and count the undoped crystal's own among them.", "The values without an axis are for grains of all orientations side by side.", "While one sign of carrier conducts, the coefficient depends on how the relaxation time changes with energy, and not on its length. The second set of values has scattering in proportion to the density of states, which in doped crystals missed measurements by more, nearly always falling short, and sometimes had the wrong sign.", "Doping only moves the Fermi level in the static crystal's bands, which is crude at 10²¹ per cm³. Phonon drag and polarons are left out, and whether the crystal can be so doped or so heated isn't calculated."], "caution": "Some of these results are doubtful; see the notes after them.", "structure": {"cell": {"a": 4.57, "c": 55.59}, "sites": [["Cd", "3a", 0, 0, 0], ["In", "3a", 0, 0, 0.1983], ["In", "3a", 0, 0, 0.3957], ["In", "3a", 0, 0, 0.5997], ["In", "3a", 0, 0, 0.7968], ["Sb", "3a", 0, 0, 0.1473], ["Sb", "3a", 0, 0, 0.5487], ["Sb", "3a", 0, 0, 0.7458], ["Sb", "3a", 0, 0, 0.9501], ["Se", "3a", 0, 0, 0.3484]], "relaxed_in": "r²SCAN+rVV10", "starting_structure": "a calculated one, made by putting other elements into a structure from the Materials Project or the Crystallography Open Database and relaxing it with the learned potential PET-OMat"}, "values": {"net_doping_per_cm3": [1e+18, 1e+19, 1e+20, 1e+21], "seebeck_coefficient_microvolt_per_K": {"300 K": [-89, -38, null, null], "600 K": [-122, -76, null, null], "900 K": [-103, -110, null, null]}, "seebeck_coefficient_with_scattering_by_density_of_states_microvolt_per_K": {"300 K": [-23, 1, null, null], "600 K": [-62, -1, null, null], "900 K": [-63, -12, null, null]}, "seebeck_coefficient_by_axis_microvolt_per_K": {"a": {"300 K": [-85, -37, null, null], "600 K": [-105, -74, null, null], "900 K": [-76, -107, null, null]}, "c": {"300 K": [-101, -42, null, null], "600 K": [-169, -82, null, null], "900 K": [-178, -117, null, null]}}, "conductivity_over_relaxation_time_1e18_per_ohm_m_s": {"300 K": [0.62, 3.1, null, null], "600 K": [0.68, 2.9, null, null], "900 K": [1.1, 2.7, null, null]}, "conductivity_over_relaxation_time_by_axis_1e18_per_ohm_m_s": {"a": {"300 K": [0.69, 3.1, null, null], "600 K": [0.75, 3.0, null, null], "900 K": [1.2, 2.8, null, null]}, "c": {"300 K": [0.49, 3.0, null, null], "600 K": [0.54, 2.8, null, null], "900 K": [0.9, 2.6, null, null]}}, "undoped_seebeck_coefficient_microvolt_per_K": {"300 K": -101, "600 K": -85, "900 K": -86}, "undoped_seebeck_coefficient_with_scattering_by_density_of_states_microvolt_per_K": {"300 K": -163, "600 K": -94, "900 K": -73}, "undoped_seebeck_coefficient_by_axis_microvolt_per_K": {"a": {"300 K": -69, "600 K": -52, "900 K": -53}, "c": {"300 K": -235, "600 K": -198, "900 K": -186}}, "undoped_conductivity_over_relaxation_time_1e18_per_ohm_m_s": {"300 K": 0.092, "600 K": 0.47, "900 K": 1.0}, "undoped_conductivity_over_relaxation_time_by_axis_1e18_per_ohm_m_s": {"a": {"300 K": 0.11, "600 K": 0.55, "900 K": 1.2}, "c": {"300 K": 0.053, "600 K": 0.32, "900 K": 0.77}}, "undoped_carriers_of_each_sign_per_cm3": {"300 K": 8.5e+16, "600 K": 7.2e+17, "900 K": 2.3e+18}, "fermi_level_above_the_conduction_band_bottom_eV": {"300 K": [0.11, 0.31, null, null], "600 K": [0.09, 0.3, null, null], "900 K": [0.11, 0.27, null, null]}, "conductivity_mass_in_electron_masses": {"300 K": [0.045, 0.091, null, null], "600 K": [0.057, 0.096, null, null], "900 K": [0.078, 0.11, null, null]}, "seebeck_mass_in_electron_masses": {"300 K": [0.032, 0.06, null, null], "600 K": [0.039, 0.062, null, null], "900 K": [0.051, 0.067, null, null]}, "highest_power_factor_over_relaxation_time_1e10_W_per_m_K2_s": {"300 K": 0.5, "600 K": 1.7, "900 K": 4.2}, "doping_at_that_power_factor_per_cm3": {"300 K": 6e+17, "600 K": 1e+19, "900 K": 4e+19}, "seebeck_coefficient_at_that_power_factor_microvolt_per_K": {"300 K": -110, "600 K": -75, "900 K": -78}, "with_a_coefficient_of_at_least_100_microvolt_per_K": {"highest_power_factor_over_relaxation_time_1e10_W_per_m_K2_s": {"600 K": 1.6, "900 K": 3.6}, "doping_at_that_power_factor_per_cm3": {"600 K": 4e+18, "900 K": 1e+19}, "seebeck_coefficient_at_that_power_factor_microvolt_per_K": {"600 K": -100, "900 K": -100}}, "gap_of_these_bands_eV": 0.09}, "ground_state": {"method": "r²SCAN+rVV10", "program": "dft", "energy_above_hull_meV_per_atom": 18, "magnetic_order": "none"}, "notes_on_the_results": {"notes": ["The bands are r²SCAN's, corrected by a fit to HSE06's own levels at 54 k-points. Near the edges the fit misses a point that is left out of it by about 26 meV, on average.", "The bands have a gap of 0.09 eV, against next to no gap or overlap in r²SCAN with spin–orbit coupling. A narrow gap or an overlap can change much with the method, and these results with it.", "The sums count the calculated bands' states within 1.2 eV of the band edges, with BoltzTraP2's limit on the Fermi function's argument (fd._FD_XMAX) set to 60. For the second set, our script finds the mean squared velocity at each energy in bins of 0.005 meV, on up to eight randomly shifted k-meshes.", "BoltzTraP2 interpolated the bands from 151 k-points that symmetry leaves distinct, and misses further points near the edges by about 2 meV. The crystal's lattice planes lie up to 18.5 Å apart, so each k-point near a band edge was put on a line of 16 across the zone, at right angles to those planes. As a check, the sums were repeated with lines of half as many, and with a Fourier series that is smoother from one line to the next, and on a coarser mesh of the interpolated bands, each time with other random shifts. That changes the given tables of Seebeck coefficients and conductivities by 2% or less, with a coefficient's size taken as at least 86 μV/K and at most 500.", "The undoped crystal's own electrons and holes change the coefficient by 10 μV/K or more up to 10¹⁸ per cm³ at 600 K and up to 10¹⁸ at 900 K, and the second set's often at heavier doping and lower temperature too. Those values hang on the gap, and on giving electrons and holes the same relaxation time.", "A null Seebeck coefficient at one doping is where the Fermi level would lie over 0.5 eV beyond the gap, which wasn't calculated.", "The highest power factor is sought among the dopings of 10¹⁷ to 10²¹ per cm³ that give the coefficient the carriers' own sign, and leave the Fermi level within 0.5 eV of the gap. At 900 K it is still rising at one of those limits. At 600 and 900 K its coefficient is under 100 μV/K in size, so the carriers' own conduction of heat would leave a poor thermoelectric.", "The remaining notes are on the crystal's structure and ground state.", "In r²SCAN+rVV10, a gap as narrow as this crystal's is often half the real one, or less."]}, "run_times": {"this_property": ["r²SCAN single point, 2 runs (10 atoms): 6 s (25 k-points) and 20 s (289 k-points) on 4 vCPUs (AMD EPYC).", "r²SCAN single point with band energies (10 atoms, 169 k-points, bands at 88 k-points): 12 s on 16 vCPUs (AMD EPYC).", "r²SCAN single point with band energies, 2 runs (10 atoms, 169 k-points, bands at 3 k-points): 14 s each on 4 vCPUs (AMD EPYC).", "r²SCAN+SOC single point with band energies, 6 runs (10 atoms, 196 k-points): from 16 s (bands at 4 k-points) to 2.9 min (bands at 96 k-points) on 16 vCPUs, summing to 5.7 min.", "Gaussian-process model of a hybrid's correction to the bands, 5 runs: 1 to 2 s each on 4 vCPUs, summing to 7 s.", "HSE06+SOC single point with band energies, 5 runs (10 atoms, 16 k-points, light settings): from 6.8 min to 12 min (both of those: bands at 12 k-points) on 32 vCPUs (AMD EPYC), summing to 45 min.", "BoltzTraP2, band interpolation and Boltzmann transport, 4 runs (10 atoms, 24 bands): from 38 s to 58 s (both of those: 151 irreducible k-points) on 4 vCPUs (AMD EPYC), summing to 3.2 min.", "Together these used 26 vCPU-hours."]}}